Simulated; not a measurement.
{"conductor": "TiSi2 (C54)", "space_group": "Fddd", "boundary": "(131) twin boundary", "disorientation_deg": 67, "guest": "Cl in place of Ti", "series": ["The resistance that guests add to the (131) twin boundary of TiSi2 (C54)", "The resistance that Cl adds to conductors' grain boundaries"], "method": "Landauer transmission at zero bias between two semi-infinite perfect crystals, from plane-wave PAW DFT in our DFT code, in r²SCAN, PBEsol and LAK (the meta-GGA of Lebeda, Aschebrock and Kümmel), all on one structure. The junction's potential comes from a slab of 132 atoms, with about 15 Å or more of each crystal, k-points that span 38 Å or more, a Gaussian smearing of 0.1 eV and no search for lower electronic states. Each crystal's potential comes from a bulk run of its own. The plane waves fade out smoothly around 360 eV in r²SCAN, 390 eV in PBEsol and 570 eV in LAK. The conductance per area, G, is averaged over the electrons' energies at 300 K, with the atoms at rest, and is summed over 808 inequivalent k-points in r²SCAN, which the program refined. With G₁ and G₂ the perfect crystals' ballistic conductances, the specific resistance is 1/G − (1/G₁ + 1/G₂)/2, a formula that takes the arriving electrons' directions to be randomised. 1 fΩ m² is 10⁻¹⁵ Ω m². Those sizes and methods are of the cell with 2.74 guests per nm². The clean boundary has the same cutoffs, in its own repeat.", "structure_found_by": "The clean boundary is flat, ordered and at 0 K. 1,175 trials on interatomic potentials, ranked by the learned potential PET-MAD, proposed its forms, at the crystal's own composition. r²SCAN relaxed the best in a periodic bicrystal, whose boundaries are about 14 Å apart, and this is the lowest that ended soundly, or the simplest that ties with it. It was then set between two perfect crystals at r²SCAN's lattice, which were held at the offset of that bicrystal's grains, and r²SCAN relaxed the 21 Å between them again, in a slab with about 7 Å or more of each. At 1.37 guests per nm², a learned potential proposed the guest's sites, r²SCAN relaxed 8 of them, and the lowest sound one was taken. Each denser cell starts from that site in a smaller repeat, with no new search, so it needn't be the lowest form at its coverage, and whether it would form wasn't calculated. Every cell was relaxed as a bicrystal with guests at one of its two boundaries, whose grains could part and slide, and then between perfect crystals as the clean one was. The guests are an ordered array, and not a random one. The dilute guest had no moment over 0.1 μB, so no cell has spin.", "tests": "On 15 ordered grain boundaries in 11 conductors, 25 Å of each crystal in the slab changed the resistance by at most 0.5%. Relaxing a region about 10 Å thicker around each of those boundaries changed its resistance by at most 2%. As a second code, SIESTA with TBtrans repeated 200 of our smaller ordered boundaries in PBEsol, on the same structures and by the same formula. Of those, 95 had a guest, and 183 were drawn at random. It gave no result on 2 more. Our DFT code's whole resistance differed from SIESTA's by a median 1.3%, and by at most 20%. In seven null tests, in which the guest was the host's own atom in a shaken supercell, the resistance came within 1.5% of the clean boundary's, and our margin for a real change is twice that. Without the refined run, what the guests add in the main method moved by a median 0.2% of the clean boundary's resistance, and by at most 3%, in 51 cells of 19 cases. A null test at copper's coherent twin was then 3.6% off, so without that run the margin is 7% at a boundary that reflects under a tenth.", "lab_check": "We found no usable measurement of what a known amount of an impurity adds to a boundary's resistance. On elemental metals' clean boundaries this method missed its lab check, as in earlier studies, since real polycrystals resisted up to several times as much.", "doubts": ["Some of these results are doubtful; see the notes after them."], "the_dilute_site": {"about": "In r²SCAN, at a fixed length and at 0 K. The resistances are those of the stated coverages.", "sort": "in place of Ti", "distance_from_the_boundary's_plane_A": 0.69}, "by_coverage": [{"guests_per_nm2": 1.37, "guests'_spacing_along_their_rows_and_between_those_A": [8.3, 8.8], "doubts": ["Some of these results are doubtful; see the notes after them."], "results": {"r²SCAN": {"specific_resistance_fOhm_m2": 1.96, "conductance_per_fOhm_m2": 0.2805, "perfect_crystal's_ballistic_conductance_per_fOhm_m2": 0.623, "percent_of_channels_reflected": 55.0, "program's_estimate_of_the_k_sum's_error_in_the_conductance_percent": 0.7}, "PBEsol": {"specific_resistance_fOhm_m2": 1.94, "conductance_per_fOhm_m2": 0.282, "perfect_crystal's_ballistic_conductance_per_fOhm_m2": 0.623, "percent_of_channels_reflected": 54.7, "program's_estimate_of_the_k_sum's_error_in_the_conductance_percent": 0.7}, "LAK": {"specific_resistance_fOhm_m2": 1.95, "conductance_per_fOhm_m2": 0.2825, "perfect_crystal's_ballistic_conductance_per_fOhm_m2": 0.628, "percent_of_channels_reflected": 55.0, "program's_estimate_of_the_k_sum's_error_in_the_conductance_percent": 0.7}}, "clean_boundary's_specific_resistance_fOhm_m2": {"r²SCAN": 1.94, "PBEsol": 1.92, "LAK": 1.91}, "added_resistance_fOhm_m2": {"r²SCAN": 0.02, "PBEsol": 0.02, "LAK": 0.04}, "added_as_percent_of_the_clean": {"r²SCAN": 1, "PBEsol": 1, "LAK": 2}, "agreement": "The change is within our margin of 3% in every method.", "in_r²SCAN": {"guest's_neighbours_within_1.25_times_its_shortest_bonds_A": {"Ti": [2.37, 2.4], "Si": [2.67, 2.76, 2.8, 2.86, 2.88, 2.95]}, "widening_over_the_clean_boundary_A": 0.2, "grains'_slide_from_the_start_A": 0.05, "largest_change_in_a_distance_under_3.5_A_from_the_start_A": 0.14, "guest's_Bader_charge_e": -0.78}, "notes_on_the_results": {"doubts": ["In r²SCAN and PBEsol and LAK this cell or the clean one lacks the second, refined self-consistent run, so their difference is less sure."]}}, {"guests_per_nm2": 2.74, "guests'_spacing_along_their_rows_and_between_those_A": [4.9, 7.5], "doubts": ["Some of these results are doubtful; see the notes after them."], "results": {"r²SCAN": {"specific_resistance_fOhm_m2": 2.18, "conductance_per_fOhm_m2": 0.2641, "perfect_crystal's_ballistic_conductance_per_fOhm_m2": 0.624, "percent_of_channels_reflected": 57.7, "program's_estimate_of_the_k_sum's_error_in_the_conductance_percent": 0.7}, "PBEsol": {"specific_resistance_fOhm_m2": 2.14, "conductance_per_fOhm_m2": 0.2671, "perfect_crystal's_ballistic_conductance_per_fOhm_m2": 0.623, "percent_of_channels_reflected": 57.1, "program's_estimate_of_the_k_sum's_error_in_the_conductance_percent": 0.7}, "LAK": {"specific_resistance_fOhm_m2": 2.16, "conductance_per_fOhm_m2": 0.2663, "perfect_crystal's_ballistic_conductance_per_fOhm_m2": 0.628, "percent_of_channels_reflected": 57.6, "program's_estimate_of_the_k_sum's_error_in_the_conductance_percent": 0.7}}, "clean_boundary's_specific_resistance_fOhm_m2": {"r²SCAN": 1.94, "PBEsol": 1.92, "LAK": 1.91}, "added_resistance_fOhm_m2": {"r²SCAN": 0.24, "PBEsol": 0.22, "LAK": 0.25}, "added_as_percent_of_the_clean": {"r²SCAN": 12, "PBEsol": 11, "LAK": 13}, "agreement": "All 3 methods with a value have it raise the resistance, by 11% to 13%.", "in_r²SCAN": {"guest's_neighbours_within_1.25_times_its_shortest_bonds_A": {"Ti": [2.37, 2.45], "Si": [2.45, 2.8, 2.85, 2.87, 2.97, 2.98]}, "widening_over_the_clean_boundary_A": 0.34, "grains'_slide_from_the_start_A": 0.33, "largest_change_in_a_distance_under_3.5_A_from_the_start_A": 0.85, "guest's_Bader_charge_e": -0.81}, "notes_on_the_results": {"doubts": ["From its start at the searched site the grains slid by 0.3 Å, and neighbours' distances changed by up to 0.8 Å. So the boundary has changed its form, and the added resistance includes that.", "In r²SCAN and PBEsol and LAK this cell or the clean one lacks the second, refined self-consistent run, so their difference is less sure."]}}], "the_boundary": {"about": "In r²SCAN, for the clean boundary in the periodic bicrystal. A bond joins unlike atoms within 3.47 Å. An atom is disturbed if its neighbours lie, as a root mean square, over a tenth of the shortest bond from their places in either grain.", "lattice_constants_A": [4.779, 8.228, 8.521], "energy_J_m2": 0.543, "excess_volume_A3_per_A2": -0.03, "repeat's_area_A2": 36.6, "the_boundary's_plane_is": "no mirror or glide plane", "disturbed_atoms_per_nm2": 32.8, "net_bonds_missing_per_nm2": 2.7, "shortest_distances_A": {"bicrystal": {"Si–Si": 2.42, "Si–Ti": 2.49, "Ti–Ti": 3.11}, "bulk": {"Si–Si": 2.52, "Si–Ti": 2.55, "Ti–Ti": 3.19}}}, "structure_at_2.74_guests_per_nm2": {"guest's_place_among_the_atoms_between_counted_from_0": 30, "repeat_in_the_plane_A": [[4.885, 0.0, 0.0], [1.3787, 7.4844, 0.0]], "lower_crystal": {"fills_the_heights_below_A": 2.983, "vectors_A": [[-4.885, 0.0, 0.0], [-1.3787, -7.4844, 0.0], [-2.5475, -3.482, 2.2912]], "atoms_A": [["Ti", 2.527, 3.415, 12.434], ["Ti", 3.801, 4.025, 9.57], ["Si", 5.075, 3.901, 5.589], ["Si", 5.075, 5.371, 7.823], ["Si", 3.801, 2.499, 7.251], ["Si", 3.801, 5.552, 11.89]]}, "atoms_between_A": [["Si", 3.906, 4.851, 3.245], ["Ti", 5.077, 2.377, 3.271], ["Si", 2.737, 7.382, 3.305], ["Si", 1.465, 5.985, 4.966], ["Ti", 2.633, 3.506, 4.993], ["Si", 3.801, 1.032, 5.021], ["Si", 1.357, 1.367, 5.526], ["Ti", 3.906, 6.376, 5.556], ["Si", 5.078, 3.897, 5.585], ["Si", 3.803, 2.505, 7.24], ["Ti", 0.091, 0.027, 7.292], ["Si", 2.637, 5.03, 7.307], ["Si", 5.078, 5.377, 7.821], ["Ti", 1.358, 2.895, 7.856], ["Si", 2.535, 0.422, 7.871], ["Si", 2.65, 6.513, 9.539], ["Ti", 3.811, 4.026, 9.566], ["Si", 4.947, 1.56, 9.602], ["Si", 2.504, 1.9, 10.077], ["Si", 1.375, 4.451, 10.156], ["Ti", 5.087, 6.881, 10.155], ["Si", 4.995, 3.09, 11.774], ["Ti", 1.296, 0.576, 11.894], ["Si", 3.815, 5.563, 11.95], ["Si", 3.734, 1.0, 12.235], ["Si", 1.379, 5.84, 12.346], ["Ti", 2.529, 3.421, 12.487], ["Si", 3.687, 7.154, 14.081], ["Ti", 5.033, 4.547, 14.273], ["Si", 0.75, 1.52, 14.37], ["Cl", 3.478, 2.675, 14.529], ["Si", 2.534, 5.284, 14.91], ["Si", 5.632, 6.966, 15.339], ["Ti", 1.418, 0.339, 16.638], ["Si", 5.347, 2.81, 16.697], ["Si", 3.997, 5.304, 16.803], ["Ti", 1.548, 5.019, 17.312], ["Si", 2.735, 2.476, 17.41], ["Si", 5.23, 7.454, 17.587], ["Si", 0.334, 1.427, 18.995], ["Ti", 4.026, 3.855, 19.02], ["Si", 2.84, 6.334, 19.103], ["Si", 5.286, 5.986, 19.616], ["Si", 1.585, 3.488, 19.647], ["Ti", 2.765, 0.989, 19.653], ["Si", 2.86, 4.868, 21.322], ["Ti", 1.687, 7.344, 21.337], ["Si", 4.031, 2.339, 21.387], ["Si", 1.585, 2.0, 21.889], ["Ti", 5.302, 4.469, 21.922], ["Si", 4.131, 6.955, 21.963], ["Si", 4.028, 0.868, 23.607], ["Ti", 2.859, 3.348, 23.631], ["Si", 1.691, 5.821, 23.663]], "upper_crystal": {"fills_the_heights_above_A": 23.928, "vectors_A": [[4.885, 0.0, 0.0], [1.3787, 7.4844, 0.0], [2.5475, 3.482, 2.2912]], "atoms_A": [["Ti", 4.133, 3.953, 26.506], ["Ti", 2.859, 3.343, 23.642], ["Si", 1.585, 3.467, 19.661], ["Si", 1.585, 1.997, 21.895], ["Si", 2.859, 4.869, 21.322], ["Si", 2.859, 1.816, 25.962]]}}, "notes_on_the_results": {"doubts": ["Its lowest form touches its own image in this narrow cell, or nearly. "]}, "run_times": ["r²SCAN relaxation between two leads, in our DFT code (90 atoms): 16 s on one H200.", "r²SCAN relaxation of a bicrystal and its third vector, in our DFT code, 2 runs (144 atoms): 206 to 300 s each on 32 vCPUs (Intel Xeon).", "r²SCAN relaxation between two leads, in our DFT code, 2 runs (90 to 180 atoms): 72 to 383 s each on 32 vCPUs (AMD EPYC, AMD EPYC 9755).", "r²SCAN transmission in our DFT code, 3 runs (132 to 264 atoms): 889 to 1,911 s each on 32 vCPUs (AMD EPYC, AMD EPYC 9755).", "PBEsol transmission in our DFT code, 3 runs (132 to 264 atoms): 814 to 7,453 s each on 32 vCPUs (AMD EPYC, AMD EPYC 9755, Intel Xeon).", "LAK transmission in our DFT code, 3 runs (132 to 264 atoms): 2,142 to 4,219 s each on 32 vCPUs (AMD EPYC, Intel Xeon).", "r²SCAN relaxation of a bicrystal and its third vector, in our DFT code, 2 runs (72 atoms): 92 to 118 s each on 16 vCPUs (AMD EPYC, Intel Xeon Platinum 8375C)."]}